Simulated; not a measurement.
{"formula": "HfZr2NiCu2Al3", "space_group": "Amm2", "property": "orbital make-up of the electronic states", "method": {"name": "r²SCAN, with Löwdin's projections of the states", "program": "our DFT code", "known_error": "In our tests on 61 crystals, our DFT code and VASP agreed within 0.05 eV on a centre and 1 point on a share nine times in ten, but another choice of orbitals often changes a share by 10 to 60% of itself, and typically moves a centre by 0.1 eV, or by 0.3 for an early metal's d and 0.7 for a metal's p."}, "notes": ["Our DFT code projects the states on free atoms' orbitals, made orthogonal by Löwdin's method, and our own script averages over energy, so counts and shares are approximate.", "A shell's centre is the mean energy of the middle 80% of its filled states, over all its element's atoms, and its marks are the means around their 10% and 90% points. Its count includes its share of the bonds, so a formally empty shell has one too.", "Energies are from the Fermi level, and states are counted down to −12 eV, or −17 for Hf 5d, Zr 4d and Al 3p. A shell may have gaps between its marks, so its centre is a mean and needn't be a level. Weight in a distant band can pull a mark far out, and the centre too.", "Densities of states are of both spins, and are converged to about 5%, except beside narrow peaks and in dips. Those at the Fermi level are averaged over about 0.1 eV, so beside a steep edge they take in its tail.", "The rest of the states lies in shells that aren't named, such as most elements' outer s, or in no orbital, as between the atoms. Most metals' empty p shells aren't projected on, so their neighbours' counts and shares take in part of that weight.", "These states are calculated without spin–orbit coupling, which would split Hf 5d."], "values": {"filled_shells": {"Hf 5d": {"electrons_per_atom": 3.1, "centre_eV": -2.14, "lower_mark_eV": -5.1, "upper_mark_eV": -0.3}, "Zr 4d": {"electrons_per_atom": 3.1, "centre_eV": -1.96, "lower_mark_eV": -4.9, "upper_mark_eV": -0.3}, "Ni 3d": {"electrons_per_atom": 8.8, "centre_eV": -2.42, "lower_mark_eV": -3.4, "upper_mark_eV": -1.2}, "Cu 3d": {"electrons_per_atom": 9.6, "centre_eV": -3.6, "lower_mark_eV": -4.2, "upper_mark_eV": -2.7}, "Al 3p": {"electrons_per_atom": 2.5, "centre_eV": -2.99, "lower_mark_eV": -6.4, "upper_mark_eV": -0.6}}, "states_at_the_fermi_level_per_eV_per_atom": 0.44, "mean_states_per_eV_per_atom_in_ranges_from_the_fermi_level": {"−1.5 to 0 eV": 0.74, "−0.3 to 0 eV": 0.57, "0 to 0.3 eV": 0.32, "0 to 1.5 eV": 0.51}, "shares_at_the_fermi_level_percent": {"Zr 4d": 42, "Hf 5d": 19, "Al 3p": 16, "Cu 3d": 8, "Ni 3d": 5, "the rest": 9}, "states_at_the_fermi_level_per_eV_per_atom_of_its_element": {"Hf 5d": 0.75, "Zr 4d": 0.83, "Ni 3d": 0.22, "Cu 3d": 0.16, "Al 3p": 0.22}}, "structure": {"cell": {"a": 3.971, "b": 11.204, "c": 6.519}, "sites": [["Hf", "2a", 0, 0, 0], ["Zr", "4d", 0, 0.2053, 0.3853], ["Ni", "2a", 0, 0, 0.5953], ["Cu", "4e", 0.5, 0.1649, 0.0894], ["Al", "2b", 0.5, 0, 0.3479], ["Al", "4e", 0.5, 0.1219, 0.712]], "relaxed_in": "r²SCAN", "starting_structure": "a calculated one from the Open Quantum Materials Database"}, "ground_state": {"method": "r²SCAN", "program": "our DFT code", "energy_above_hull_meV_per_atom": 0, "magnetic_order": "none"}, "notes_on_the_results": {"notes": ["Within 1.5 eV of the Fermi level the density of states, per eV and atom and averaged over about 0.1 eV, is highest (0.97) at −0.45 eV. It stays above half of that from −1.73 to −0.03 eV, which reaches beyond those 1.5 eV. Within 1.5 eV of the Fermi level it is lowest (0.28) at +0.20 eV."]}, "run_times": {"this_property": ["Our DFT code, r²SCAN single point with density of states (9 atoms, 441 k-points, 2,448-point k-mesh for the density of states): 49 s on 16 vCPUs (AMD EPYC)."]}}